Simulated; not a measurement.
{"formula": "Na3In3IrO8", "space_group": "R-3m", "property": "magnetic ground state among collinear orders", "method": {"name": "r²SCAN", "program": "The DFT code, and the DFT code for spin–orbit coupling, in r²SCAN's locally collinear form", "known_error": "On insulators without a U in our tests, it told rightly whether a magnet has a net moment or is an antiferromagnet in 124 of 135, missed measured ordered moments by 0.4 μB on average, and gave an order to 9 of 22 that really have none. Its competing phases and elements may have used any of our builds. Put on one zero, their energies agreed within 0.13 meV per atom in nine of ten, but about one magnetic run in fifty ended in another state."}, "notes": ["The moments are spins alone, and a site's is that within a sphere whose radius is about 0.4 of its atom's shortest bond. That holds only a third to three quarters of a 4d or 5d ion's spin.", "A label such as O2 counts that element's sites, in the structure's order.", "The values with spin–orbit coupling rest on a further run, with no atom moved and the spins started along c. All the others leave it out.", "The magnetic orders were compared without spin–orbit coupling, which is strong on Ir, and can change which is lowest."], "caution": "Some of these results are doubtful; see the notes after them.", "values": {"magnetic_order": "ferromagnetic", "kind_of_order_is_decided_in_this_method": false, "net_moment_μB_per_formula_unit": 1.0, "magnetisation_T": 0.06, "site_moments_μB": {"Ir": 0.51, "O2": 0.03}, "with_spin_orbit": {"sizes_of_spin_moments_μB": {"Ir": 0.03}, "net_spin_moment_μB_per_formula_unit": 0.07}, "without_it_on_the_same_k_points": {"sizes_of_spin_moments_μB": {"Ir": 0.52}, "net_spin_moment_μB_per_formula_unit": 1.0}, "list_of_orders": [{"order": "parallel spins", "energy_meV_per_magnetic_atom": 0}, {"order": "spins opposed in none of the Ir–Ir pairs at 6.44 Å and all at 6.56 Å", "energy_meV_per_magnetic_atom": 0.4}, {"order": "spins opposed in 2/3 of the Ir–Ir pairs at 6.44 Å and 1/3 at 6.56 Å", "energy_meV_per_magnetic_atom": 0.6}, {"order": "spins opposed in 2/3 of the Ir–Ir pairs at 6.44 Å and 2/3 at 6.56 Å", "energy_meV_per_magnetic_atom": 0.8}]}, "structure": {"cell": {"a": 6.441, "c": 16.219}, "sites": [["Na", "9d", 0.5, 0, 0.5], ["In", "9e", 0.5, 0, 0], ["Ir", "3a", 0, 0, 0], ["O", "6c", 0, 0, 0.2622], ["O", "18h", 0.1548, 0.8452, 0.0661]], "relaxed_in": "r²SCAN", "starting_structure": "a calculated one from the Alexandria database"}, "ground_state": {"method": "r²SCAN", "program": "The DFT code, and the DFT code for spin–orbit coupling, in r²SCAN's locally collinear form", "energy_above_hull_meV_per_atom": 36}, "notes_on_the_results": {"notes": ["By their coarse meshes of k-points, the list's energies can be several meV off.", "The lowest orders that were compared lie within 1 meV per magnetic atom of each other, so in this method the crystal would order only below about 10 K, if at all, unless other pairs of spins couple more strongly.", "The magnetic order is undecided, since the lowest states are too close to rank with confidence. One of them has opposed spins and no net moment, and the values are for another.", "This is the lowest state found from five collinear starts. The list's distances and energies, per Ir, are from rougher runs with fewer k-points, on the structure relaxed from parallel spins. With the full k-points, and relaxed only where that promised a gain, the best other state lies 0.4 meV per Ir higher. The list leaves out the state without moments, which lies at +245.", "Without a U, the gap in r²SCAN of a compound with moments on an open d shell can be several times too narrow.", "The two runs' gaps are 0.52 eV with the coupling and 0.21 eV without it, and the gap that is given adds that change to the ground state's own.", "With spin–orbit coupling, Ir's spin density can point many ways within each atom, and r²SCAN has no unique form for that. The run with it takes the locally collinear form, which follows the spin's direction at each point. The gap and Ir's spin can depend strongly on that choice, and on the code. The projected form, which is the DFT code's default and takes only the spin along one axis, tends to give narrower gaps, and the multicollinear form wider ones. None is known to be the most accurate.", "The integral of the spin density's size, whatever its direction, is 1.06 μB per formula unit with the coupling and 1.09 without it."]}}